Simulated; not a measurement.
{"title": "First ligand exchange, on hydroxylated monoclinic ZrO₂(-111), with 4.5 bridging OH per nm²: AlMe₂Cl monomer binds at O–H and loses Me as CH₄", "sort": "first ligand exchange", "process": "Steps of this sort occur in a precursor's half-cycle of atomic layer deposition. These molecules and this surface are one of many combinations that were calculated for comparison, and need not be a working process.", "equation": "O–H* + AlMe₂Cl → O–AlMeCl* + CH₄", "notation": "A star marks what is bound to the surface. Me is methyl. AlMe₂Cl arrives as a monomer. Such compounds can form dimers or chains, and the energies leave out what it takes to part those.", "surface": "hydroxylated monoclinic ZrO₂(-111), with 4.5 bridging OH per nm²", "molecules": ["AlMe₂Cl, chlorodimethylaluminium (DMAC)", "CH₄, methane"], "series": [{"series": "on several surfaces: AlMe₂Cl monomer binds at X–H and loses Me as CH₄", "what_changes": "the surface", "here": "hydroxylated monoclinic ZrO₂(-111), with 4.5 bridging OH per nm²"}, {"series": "on hydroxylated monoclinic ZrO₂(-111), with 4.5 bridging OH per nm²: a precursor of Al binds at O–H and loses Me as CH₄", "what_changes": "the rest of the precursor", "here": "AlMe₂Cl monomer"}, {"series": "on hydroxylated monoclinic ZrO₂(-111), with 4.5 bridging OH per nm²: AlMe₂Cl monomer loses one Me after another, the first as it arrives from the gas", "what_changes": "the number of ligands already lost", "here": 0}], "method": {"slab": "The slab was cut from the bulk crystal, with 3 trilayers, of which the lowest is held. Water was split on it, at places that were sought with the learned potential PET-MAD and ranked in r²SCAN+rVV10. Its back has the same ending, which is held too. The cell has r²SCAN+rVV10's own lattice constants. Every OH bridges two Zr, whereas half of those on the like face of HfO₂ are terminal, so the two differ in their sites as well as their cation. For this record DFT relaxed all but the 45 held atoms of the slab's 126 (Zr₃₆H₁₂O₇₈), in a periodic cell of 11.97 by 12.18 Å at 114° (1.33 nm²) that is 27.5 Å high.", "dft": "Plane-wave PAW DFT in our DFT code, with a cutoff of 540 eV (around which the plane waves fade out), the Γ point alone, Gaussian smearing of 0.01 eV and a dipole correction. Each gas is one molecule in a box, at the same cutoff. Structures were converged on r²SCAN+rVV10's own forces, to 0.03 eV/Å unless a doubt says otherwise, by our optimiser, in which a learned potential only chooses the next point. Each energy is then a single point with a search for lower electronic states, magnetic ones included. The values in HSE06-D3(BJ), rev-vdW-DF2, RPBE and ωB97M-V are such single points on r²SCAN+rVV10's structures, and not those methods' own minima or saddles. RPBE has no dispersion term, so can put a state that dispersion binds, as it does a large adsorbed molecule, far too high.", "search": "Paths were searched with the potential PET-MAD (PET-MAD-S 1.6, learned from r²SCAN without spin), with D3(BJ) added. From 22 choices of reacting atoms it relaxed 224 poses with the bonds half made, tried to climb from 32 of them to saddles, and drove the bonds from 20 other starts, and found 38 paths, repeats included. The choices were of these sorts: at an OH bonded to two Zr, with that group's own hydrogen; at an O atom bonded to three Zr, with the proton of a neighbour, an OH bonded to two Zr; at an OH bonded to two Zr, with that group's own hydrogen, from a start that also touches an O atom bonded to three Zr. A second learned potential made 185 further searches for saddles and relaxed 200 poses of the adsorbed gas. 6 of the lowest paths were then tried in DFT. The record gives one that runs downhill from the gas if there is one, and otherwise the lowest, preferring those without side reactions. Each saddle has a negative curvature in DFT, and was followed down on both sides. A lower path, or another reaction altogether, may exist. Any barrier between the gas and the path's start wasn't searched for in DFT.", "zero_point_terms": "They are harmonic, from the vibrations of 14 atoms at and around the reacting bonds, with all the others held. Each is for r²SCAN+rVV10's own states, and needn't suit a method whose value is between others.", "warnings": "The optimiser's points go through the program's interface for dynamics, which can warn of a trajectory's energy whenever the search jumps to an unrelated structure. A real change of electronic state at a given structure shows against its single point, and is then listed as a doubt."}, "known_errors": ["This sort of step missed our check against measurements. Against 4 measured apparent activation energies, of silanes with silica's OH and of water with Al–CH₃, with zero-point terms added, r²SCAN+rVV10 was off by 0.27 eV on average (31% of their mean size), and too low in 2. On the same structures the error was 0.26 eV (30%) in HSE06-D3(BJ), 0.28 eV (33%) in rev-vdW-DF2, 0.48 eV (56%) in RPBE. Of 5 differences over 0.3 eV between those cases, r²SCAN+rVV10 had the right sign in 3, and was off by 0.45 eV (55%) on average. One reference was measured in supercritical CO₂, and one is our slope through two measured rates. No barrier of a metal precursor, or on a nitride, was checked. As a rough test of energies, one molecule's ligand exchanges in r²SCAN+rVV10 released this share of a whole cycle's measured heat, which includes the film's condensation: 72% for Al₂O₃.", "In 97 random steps of this kind, searched with one potential, a second search with twice the tries found a path more than 0.1 eV lower, or one with no barrier, in 16, where barriers averaged 0.9 eV. Three slower ones hadn't ended, and neither search can find a mechanism that wasn't among its routes.", "On our structures, mostly of non-metals, VASP's single points repeated 133 of r²SCAN+rVV10's barriers to 0.008 eV on average (1% of their mean size), and 159 reaction energies to 0.012 eV (1%). A finer k-mesh moved such values by under 0.01 eV on average (under 1%), and by 0.17 eV at most.", "Energies are electronic ones, extrapolated to no smearing, with no zero-point, thermal or entropy terms and no spin–orbit coupling. They hold for this slab and coverage, and the slab's size wasn't varied for this case."], "doubts": ["Some of these results are doubtful; see the notes after them."], "reacting_bonds": {"site_and_mechanism": "at an OH bonded to two Zr, with that group's own hydrogen", "bonds_to_form": ["H126–C128", "Al127–O118"], "bonds_to_break": ["O118–H126", "Al127–C128"]}, "outcome": "One saddle was found on the path.", "values": [{"quantity": "barrier"}, {"quantity": "saddle's energy from the gas", "definition": "The energy of the saddle less that of the reactants apart. It's negative where the saddle lies below the gas's level.", "eV": {"r²SCAN+rVV10": -1.96, "HSE06-D3(BJ)": -2.18, "rev-vdW-DF2": -1.58, "RPBE": -0.37, "ωB97M-V": -1.84}, "agreement": "The slab's 4 methods with dispersion agree on the sign, and span 0.60 eV, or 31% of r²SCAN+rVV10's value. RPBE, without dispersion, has the same sign as r²SCAN+rVV10.", "zero_point_term_to_add_eV": {"r²SCAN+rVV10": -0.05}}, {"quantity": "reverse barrier"}, {"quantity": "adsorption energy", "definition": "The energy of the adsorbed complex less that of the reactants apart. It's negative where the gas binds. The value includes a change of the surface's own, in which Zr98–O118 parted. Only places near the reacting sites were searched.", "eV": {"r²SCAN+rVV10": -2.68, "HSE06-D3(BJ)": -2.88, "rev-vdW-DF2": -2.33, "RPBE": -1.26, "ωB97M-V": -2.74}, "agreement": "The slab's 4 methods with dispersion agree on the sign, and span 0.55 eV, or 21% of r²SCAN+rVV10's value. RPBE, without dispersion, has the same sign as r²SCAN+rVV10.", "zero_point_term_to_add_eV": {"r²SCAN+rVV10": 0.06}}, {"quantity": "reaction energy", "definition": "The energy of the products apart less that of the reactants apart. It's negative where the step releases energy. The surface after was relaxed from this path's end, and may not be in its lowest form.", "eV": {"r²SCAN+rVV10": -3.53, "HSE06-D3(BJ)": -3.74, "rev-vdW-DF2": -3.21, "RPBE": -2.48, "ωB97M-V": -3.49}, "agreement": "The slab's 4 methods with dispersion agree on the sign, and span 0.53 eV, or 15% of r²SCAN+rVV10's value. RPBE, without dispersion, has the same sign as r²SCAN+rVV10.", "zero_point_term_to_add_eV": {"r²SCAN+rVV10": 0.02}}, {"quantity": "reaction energy before anything leaves", "definition": "The energy of the path's end less that of the reactants apart.", "eV": {"r²SCAN+rVV10": -3.64, "HSE06-D3(BJ)": -3.87, "rev-vdW-DF2": -3.29, "RPBE": -2.4, "ωB97M-V": -3.62}, "agreement": "The slab's 4 methods with dispersion agree on the sign, and span 0.58 eV, or 16% of r²SCAN+rVV10's value. RPBE, without dispersion, has the same sign as r²SCAN+rVV10.", "zero_point_term_to_add_eV": {"r²SCAN+rVV10": 0.05}}, {"quantity": "desorption energy of what leaves", "definition": "The energy of the products apart less that of the path's end. It includes the surface's relaxation afterwards, and no barrier to it was searched for.", "eV": {"r²SCAN+rVV10": 0.12, "HSE06-D3(BJ)": 0.13, "rev-vdW-DF2": 0.08, "RPBE": -0.08, "ωB97M-V": 0.12}, "agreement": "The slab's 4 methods with dispersion agree on the sign, and span 0.05 eV, or 42% of r²SCAN+rVV10's value. RPBE, without dispersion, has the opposite sign to r²SCAN+rVV10.", "zero_point_term_to_add_eV": {"r²SCAN+rVV10": -0.03}}], "notes": ["A separate search over sites and conformers found no product of this equation alone that lies more than 0.05 eV below this path's."], "states": {"about": "All of these are r²SCAN+rVV10's, unless a key names another method. An atom's number is its place in the cell, and a bonded neighbour is any atom within about 1.3 times the sum of the covalent radii, which at a saddle can be a mere contact. Energies count from the surface before the step, with any arriving gas far away. An imaginary wavenumber is from DFT's curvature along a direction that the optimiser's model gave, so its size is a lower limit. Stiff vibrations are the harmonic ones above 1300 cm⁻¹, of the atoms around the reacting bonds alone. A slab's gap and edges are those of the whole thin slab at its k-points, surface states and underside included, so they aren't the material's own. Where a molecule has no bound empty level, its LUMO is a state of its box. The dipole is the whole cell's, and is positive where its positive end is on top.", "in_order": [{"state": "the surface before the step", "is": "a minimum", "lengths_Å": {"O118–H126": 0.96}, "stiff_vibrations_per_cm": [3776], "bonded_neighbours_Å": {"O118": "H126 0.96, Zr98 2.19, Zr105 2.36", "H126": "O118 0.96"}, "bader_charges_e": {"O118": -1.26, "H126": 0.56}, "gap_eV": {"r²SCAN+rVV10": 4.43, "HSE06-D3(BJ)": 5.56}, "band_edges_from_the_vacuum_eV": {"r²SCAN+rVV10": {"highest_filled": -6.52, "lowest_empty": -2.09}, "HSE06-D3(BJ)": {"highest_filled": -7.22, "lowest_empty": -1.67}}, "dipole_e_Å": 0.0}, {"state": "the arriving gas", "is": "a molecule of AlC₂H₆Cl", "lengths_Å": {"Al127–C128": 1.94}, "bonded_neighbours_Å": {"Al127": "C132 1.94, C128 1.94, Cl136 2.11", "C128": "H131 1.09, H130 1.09, H129 1.09, Al127 1.94"}, "bader_charges_e": {"Al127": 2.36, "C128": -0.77}, "homo_lumo_gap_eV": {"r²SCAN+rVV10": 5.82, "HSE06-D3(BJ)": 6.49}}, {"state": "the adsorbed complex", "is": "a minimum off the path, the lowest that was found with the gas whole and none of the step's bonds parted, which may lie at another site", "energy_eV": -2.68, "lengths_Å": {"Al127–C128": 1.95, "Al127–O118": 1.82, "Cl136–Zr98": 2.74}, "bonded_neighbours_Å": {"Zr98": "O109 2.08, O88 2.11, O94 2.13, O108 2.14, O76 2.19, O85 2.19, Cl136 2.74", "O118": "H126 0.96, Al127 1.82, Zr105 2.20", "Al127": "O118 1.82, C128 1.95, C132 1.97, Cl136 2.30", "C128": "H129 1.09, H130 1.09, H131 1.10, Al127 1.95", "Cl136": "Al127 2.30, Zr98 2.74"}, "bader_charges_e": {"Zr98": 2.65, "O118": -1.4, "Al127": 2.44, "C128": -0.72, "Cl136": -0.82, "sum over the atoms from the gas": 0.06}, "gap_eV": {"r²SCAN+rVV10": 3.94, "HSE06-D3(BJ)": 4.94}, "dipole_e_Å": -0.3, "other_bonds_since_the_reactants": "Zr98–Cl136 formed, and Zr98–O118 parted"}, {"state": "the path's start", "is": "a minimum", "energy_eV": -2.6, "lengths_Å": {"H126–C128": 2.69, "Al127–O118": 1.86, "O118–H126": 0.96, "Al127–C128": 1.99}, "other_bonds_since_the_reactants": "Zr102–C132, Zr102–H135, Zr105–Cl136 and O108–Al127 formed, and Zr105–O118 parted"}, {"state": "the saddle", "is": "a saddle", "energy_eV": -1.96, "lengths_Å": {"H126–C128": 1.52, "Al127–O118": 1.84, "O118–H126": 1.13, "Al127–C128": 2.19}, "angles_deg": {"O118–H126–C128": 154, "Al127–C128–H126": 55, "H126–O118–Al127": 71, "C128–Al127–O118": 79}, "imaginary_wavenumber_per_cm": 1001, "bonded_neighbours_Å": {"O118": "H126 1.13, Al127 1.84, Zr98 2.09", "H126": "O118 1.13, Al127 1.82", "Al127": "H126 1.82, O118 1.84, O108 1.90, C132 1.99, C128 2.19, Cl136 2.28", "C128": "H131 1.09, H129 1.10, H130 1.10, Al127 2.19"}, "bader_charges_e": {"O118": -1.44, "H126": 0.51, "Al127": 2.49, "C128": -0.6}, "gap_eV": {"r²SCAN+rVV10": 3.52, "HSE06-D3(BJ)": 4.48}, "dipole_e_Å": -0.35, "other_bonds_since_the_reactants": "Zr105–Cl136 and O108–Al127 formed, and Zr105–O118 parted"}, {"state": "the path's end", "is": "a minimum", "energy_eV": -3.64, "lengths_Å": {"H126–C128": 1.09, "Al127–O118": 1.73, "O118–H126": 2.59, "Al127–C128": 3.52}, "bonded_neighbours_Å": {"O118": "Al127 1.73, Zr98 1.99", "H126": "C128 1.09", "Al127": "O118 1.73, O108 1.81, C132 1.96, Cl136 2.23", "C128": "H129 1.09, H131 1.09, H130 1.09, H126 1.09"}, "bader_charges_e": {"O118": -1.47, "H126": 0.01, "Al127": 2.48, "C128": 0.0}, "gap_eV": {"r²SCAN+rVV10": 4.37, "HSE06-D3(BJ)": 5.48}, "dipole_e_Å": -0.27, "other_bonds_since_the_reactants": "Zr105–Cl136 and O108–Al127 formed, and Zr105–O118 parted"}, {"state": "the surface after the step", "is": "a minimum", "lengths_Å": {"Al127–O118": 1.73}, "stiff_vibrations_per_cm": [1440, 1450, 2996, 3063, 3093], "bonded_neighbours_Å": {"O118": "Al127 1.73, Zr98 1.98", "Al127": "O118 1.73, O108 1.81, C132 1.95, Cl136 2.23"}, "bader_charges_e": {"O118": -1.47, "Al127": 2.48}, "gap_eV": {"r²SCAN+rVV10": 4.36, "HSE06-D3(BJ)": 5.47}, "band_edges_from_the_vacuum_eV": {"r²SCAN+rVV10": {"highest_filled": -6.89, "lowest_empty": -2.53}, "HSE06-D3(BJ)": {"highest_filled": -7.6, "lowest_empty": -2.13}}, "dipole_e_Å": -0.3, "other_bonds_since_the_reactants": "Zr105–Cl136 and O108–Al127 formed, and Zr105–O118 parted"}, {"state": "the leaving gas", "is": "a molecule of CH₄", "lengths_Å": {"H126–C128": 1.09}, "bonded_neighbours_Å": {"H126": "C128 1.09", "C128": "H129 1.09, H130 1.09, H131 1.09, H126 1.09"}, "bader_charges_e": {"H126": 0.0, "C128": 0.02}, "homo_lumo_gap_eV": {"r²SCAN+rVV10": 9.74, "HSE06-D3(BJ)": 10.18}}]}, "structures": {"about": "Positions in Å of the reacting groups and the atoms that hold them, with the vacuum along +z. The slab is periodic in its plane, so two bonded atoms may be printed a cell apart. The minima and saddles are r²SCAN+rVV10's.", "the path's start": "Zr98 -3.64 9.43 14.31; Zr102 -1.07 6.99 14.49; Zr105 -0.55 11.04 14.78; O108 -1.60 9.07 15.14; O118 -3.66 8.85 16.41; H126 -4.36 9.00 17.05; Al127 -1.93 8.76 17.09; C128 -2.51 8.68 18.99; H129 -3.14 9.52 19.29; H130 -1.67 8.67 19.68; H131 -3.09 7.76 19.20; C132 -0.66 7.17 17.16; H133 -1.15 6.41 17.78; H134 0.03 7.70 17.84; H135 0.04 6.61 16.53; Cl136 -1.09 10.96 17.35", "the saddle": "Zr98 -3.67 9.41 14.36; Zr102 -1.06 6.97 14.43; Zr105 -0.54 11.04 14.76; O108 -1.52 9.04 15.11; O118 -3.70 8.82 16.37; H126 -3.68 8.85 17.50; Al127 -1.95 8.79 16.94; C128 -3.01 8.74 18.86; H129 -3.70 9.47 19.27; H130 -2.06 8.95 19.38; H131 -3.33 7.75 19.20; C132 -0.79 7.23 17.34; H133 -1.35 6.39 17.76; H134 -0.17 7.62 18.15; H135 -0.04 6.78 16.67; Cl136 -1.19 10.90 17.37", "the path's end": "Zr98 -3.70 9.40 14.42; Zr102 -1.04 6.95 14.38; Zr105 -0.53 11.04 14.76; O108 -1.41 8.98 15.10; O118 -3.66 8.97 16.36; H126 -4.02 9.06 18.93; Al127 -1.99 8.87 16.81; C128 -3.61 8.97 19.93; H129 -4.14 9.66 20.59; H130 -2.55 9.22 19.93; H131 -3.74 7.95 20.29; C132 -1.21 7.33 17.72; H133 -1.97 6.62 18.05; H134 -0.65 7.65 18.61; H135 -0.48 6.75 17.13; Cl136 -1.28 10.89 17.44"}, "notes_on_the_results": {"doubts": ["Off the path, the search met a minimum at -2.84 eV in r²SCAN+rVV10, in which bonds have already changed (Al127–Cl136 parted). So there may be an easier way, and no value counts from it."]}, "run_times": ["search for the step's paths with the learned potential PET-MAD and D3(BJ) (136 atoms): 6,500 s on 16 vCPUs (AMD EPYC).", "first guesses at the step's saddles with the learned potential PET-MAD and D3(BJ) (136 atoms): 552 s on 16 vCPUs (AMD EPYC).", "searches for saddles and their ends with a learned potential, and not DFT, 3 runs (136 atoms): 41 to 153 s each on one shared H100.", "turning groups about their bonds, with no energies: 3 s on 4 vCPUs (AMD EPYC).", "relaxations with a learned potential, and not DFT, 2 runs (131 to 136 atoms): 30 to 42 s each on one shared H100.", "checks of the proposed structures with the learned potential PET-MAD and D3(BJ), 2 runs (136 atoms): 74 to 355 s each on 8 vCPUs (AMD EPYC, Intel Xeon).", "r²SCAN+rVV10 relaxation in our DFT code, with the learned potential PET-MAD choosing the steps, 11 runs (126 to 136 atoms): 38 to 953 s each on 16 vCPUs (AMD EPYC, Intel Xeon).", "r²SCAN+rVV10 single point in our DFT code, with a search for lower electronic states, 14 runs (126 to 136 atoms): 76 to 453 s each on 16 vCPUs (AMD EPYC, Intel Xeon).", "r²SCAN+rVV10 relaxation of a molecule in our DFT code, with the learned potential PET-MAD choosing the steps, 3 runs (5 to 10 atoms): 15 to 24 s each on 8 vCPUs (AMD EPYC, Intel Xeon).", "r²SCAN+rVV10 single point of a molecule in our DFT code, with a search for lower electronic states, 3 runs (5 to 10 atoms): 17 to 26 s each on 8 vCPUs (AMD EPYC, Intel Xeon).", "r²SCAN+rVV10 search for saddles and their ends in our DFT code, with the learned potential PET-MAD choosing the steps (136 atoms): 1,210 s on 16 vCPUs (AMD EPYC).", "search for the lowest product with the learned potential PET-MAD and D3(BJ) (136 atoms): 454 s on 16 vCPUs (AMD EPYC).", "rev-vdW-DF2 single point of a molecule in our DFT code, with a search for lower electronic states, 2 runs (5 to 10 atoms): 16 to 33 s each on 8 vCPUs (AMD EPYC, Intel Xeon).", "RPBE single point of a molecule in our DFT code, with a search for lower electronic states, 2 runs (5 to 10 atoms): 11 to 19 s each on 8 vCPUs (AMD EPYC, Intel Xeon).", "HSE06-D3(BJ) single point of a molecule in our DFT code, with a search for lower electronic states, 2 runs (5 to 10 atoms): 14 to 23 s each on 8 vCPUs (AMD EPYC, Intel Xeon).", "ωB97M-V single point of a molecule in our DFT code, with a search for lower electronic states, 2 runs (5 to 10 atoms): 50 to 60 s each on 8 vCPUs (AMD EPYC, Intel Xeon).", "rev-vdW-DF2 single point in our DFT code, with a search for lower electronic states (126 atoms): 55 s on 16 vCPUs (AMD EPYC).", "RPBE single point in our DFT code, with a search for lower electronic states (126 atoms): 30 s on 16 vCPUs (AMD EPYC).", "HSE06-D3(BJ) single point in our DFT code, with a search for lower electronic states (126 atoms): 22 s on one H200.", "ωB97M-V single point in our DFT code, with a search for lower electronic states (126 atoms): 45 s on one H200.", "rev-vdW-DF2 single points on 4 structures in our DFT code, with a search for lower electronic states (136 atoms): 518 s on 16 vCPUs (Intel Xeon).", "RPBE single points on 4 structures in our DFT code, with a search for lower electronic states (136 atoms): 399 s on 16 vCPUs (Intel Xeon).", "HSE06-D3(BJ) single points on 4 structures in our DFT code, with a search for lower electronic states (136 atoms): 82 s on one H100.", "ωB97M-V single points on 4 structures in our DFT code, with a search for lower electronic states (136 atoms): 186 s on one H100.", "r²SCAN+rVV10 force constants by finite differences in our DFT code, 5 runs (126 to 136 atoms): 178 to 1,893 s each on 16 vCPUs (AMD EPYC, Intel Xeon).", "r²SCAN+rVV10 force constants by finite differences in our DFT code, 2 runs (5 to 10 atoms): 92 to 181 s each on 8 vCPUs (AMD EPYC, Intel Xeon)."]}